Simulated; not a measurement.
{"material": "amorphous Si₅₃Y₃₀Al₁₇ oxide", "nominal_atomic_percent": {"Al": 6.15, "O": 63.83, "Si": 19.17, "Y": 10.85}, "how_its_cells_were_made": "The learned potential PET-MAD-S 1.6 cooled 6 melts of about 100 atoms (starting temperature 4000 to 4100 K) at 87 to 91 K/ps, with its pressure corrected to DFT's, to 45% of their starting temperature, and then to 300 K in a few ps. VASP, in r²SCAN+rVV10 without spin, then relaxed each glass's atoms and volume at 0 K. Springs kept the hot anions from pairing. So fast a quench leaves more disorder than a real glass has, and the composition may really crystallise or unmix.", "cell": "Number 3 of 6. One cell's values scatter about the glass's.", "atoms_in_the_cell": {"Al": 6, "O": 62, "Si": 19, "Y": 10}, "structure": {"method": "A learned potential's quench, last relaxed in r²SCAN+rVV10 by our DFT code.", "cubic_cell_side_angstrom": 11.048, "positions_angstrom": {"Al": [[4.87, 7.92, 10.64], [10.85, 6.01, 10.42], [0.3, 7.76, 7.98], [5.21, 10.9, 4.69], [8.25, 10.63, 0.36], [3.68, 2.62, 10.94]], "O": [[3.7, 3.77, 1.19], [1.28, 0.43, 5.28], [3.67, 4.78, 7.22], [6.38, 1.36, 7.39], [0.76, 6.68, 0.69], [9.51, 0.6, 1.21], [8.47, 2.08, 5.6], [0.37, 2.17, 9.69], [5.28, 7.19, 9.06], [7.85, 3.14, 10.14], [7.72, 9.59, 1.65], [6.06, 6.79, 6.73], [10.43, 2.35, 3.67], [10.97, 9.46, 7.76], [3.46, 0.91, 0.03], [7.07, 0.64, 10.71], [1.55, 6.36, 5.16], [8.13, 10.94, 3.84], [0.84, 4.82, 9.63], [0.18, 10.5, 2.97], [4.36, 0.49, 8.61], [6.48, 7.79, 0.27], [7.18, 3.66, 3.69], [1.0, 4.23, 2.44], [7.1, 5.29, 8.81], [10.58, 6.84, 6.74], [3.63, 0.29, 4.12], [10.09, 6.63, 4.13], [11.0, 4.49, 5.46], [6.42, 9.95, 8.68], [10.26, 9.96, 5.28], [6.47, 3.62, 6.24], [1.13, 3.25, 7.41], [3.36, 2.12, 6.13], [1.97, 2.52, 4.08], [10.2, 0.73, 7.34], [6.75, 2.47, 1.44], [5.1, 5.01, 4.46], [7.59, 5.89, 4.72], [5.85, 9.59, 3.68], [4.09, 9.46, 10.39], [8.86, 9.97, 9.84], [8.38, 6.58, 2.09], [9.24, 5.39, 10.48], [3.05, 7.06, 3.12], [2.84, 3.11, 9.44], [10.82, 7.55, 9.6], [7.85, 7.76, 8.6], [7.88, 8.24, 3.99], [0.51, 10.25, 0.39], [8.43, 9.84, 7.15], [5.33, 2.71, 10.19], [2.05, 10.48, 9.31], [1.52, 8.9, 4.51], [2.01, 7.7, 8.32], [6.86, 5.19, 0.44], [0.91, 1.58, 1.72], [3.46, 7.04, 0.11], [5.19, 10.29, 6.34], [6.1, 1.37, 4.75], [5.85, 6.42, 2.41], [3.69, 7.79, 5.5]], "Si": [[6.74, 2.18, 10.88], [0.04, 0.2, 1.55], [10.95, 6.08, 5.4], [8.56, 6.78, 3.69], [6.93, 2.02, 5.97], [7.94, 9.38, 8.64], [0.76, 2.73, 2.87], [7.84, 4.76, 10.18], [2.67, 1.26, 4.93], [6.59, 4.56, 4.88], [1.22, 3.36, 9.06], [9.95, 10.27, 6.82], [7.46, 9.66, 3.22], [6.96, 6.65, 1.26], [5.61, 10.95, 7.72], [0.58, 10.19, 4.47], [6.64, 6.76, 8.24], [2.45, 7.59, 4.48], [3.49, 10.88, 9.9]], "Y": [[5.57, 7.34, 4.47], [1.72, 8.35, 10.55], [2.29, 4.18, 5.75], [0.03, 0.14, 9.41], [4.53, 2.94, 7.96], [8.32, 1.84, 3.11], [2.39, 5.67, 1.51], [5.58, 4.17, 2.18], [3.76, 6.91, 7.52], [10.57, 2.36, 5.96]]}}, "density": {"method": "The volume that VASP's r²SCAN+rVV10 gave after the learned potential's quench.", "known_error": "It was 4% from the measured density (root mean square) in 45 oxide glasses and dense films.", "g_per_cm3": 3.17}, "thermal_conductivity": {"method": "Calculated by the harmonic theory of Allen and Feldman, in r²SCAN+rVV10 without spin, by our plane-wave PAW DFT code. That relaxed the cell's atoms again at its volume, to 0.003 eV/Å, and found its force constants by perturbation theory, at 500 eV and Γ. They were interpolated to 4×4×4 wavevectors, with the long-ranged forces of the Born charges. A mode's diffusivity sums its couplings to the others by the heat flux, and we gave that sum's delta function a Gaussian's standard deviation of 1.4 meV, which is four spacings of the lower half of the modes. The modes have Bose–Einstein statistics, and the structure is frozen at every temperature. Anharmonicity, the long free paths of sound waves, any electrons' heat and a film's interfaces are left out.", "known_error": "It usually reads low, and it failed its check on films. For about 55 bulk oxide glasses at room temperature, it gave a median 0.8 of the measured value, and 0.65 to 1.1 for eight in ten. About a quarter of those were measured as diffusivities, which we multiplied by our own heat capacities. For 19 oxide and nitride films the median was 0.8 too, but that range was 0.5 to 1.6, and it predicted the changes between one laboratory's films no better than assuming none. In–Zn and In–Ga–Zn oxides read 0.45 to 0.75, and no oxide of Hf or Zr could be checked. Other temperatures are nearly unchecked, and the cold values can be much lower still, as Si₃N₄'s was at 100 K.", "at_300_k_w_per_m_k": 0.773, "along_x_y_and_z_at_300_k_w_per_m_k": [0.785, 0.809, 0.725], "by_temperature_w_per_m_k": {"100 K": 0.401, "150 K": 0.547, "200 K": 0.648, "250 K": 0.72, "300 K": 0.773, "400 K": 0.844, "500 K": 0.888, "600 K": 0.915}}, "dielectric_response": {"method": "Perturbation theory in r²SCAN+rVV10 by our DFT code, on a shifted 2×2×2 mesh, with the ions' part from the harmonic modes at Γ. One soft mode can dominate that part in a cell.", "known_error": "These weren't themselves checked against measurements. In 356 oxide cells both constants were a median 2% above those of a method in VASP, whose static constant erred by about 25% against measured oxides. That one was 1.6 to 1.8 times too high for five of nine films with much La or Zr, and only 0.4 to 0.6 of the four highest measured constants, those of Nb₂O₅, SrTa₂O₆, LaLuO₃ and a bismuth borate.", "electronic_dielectric_constant": 2.67, "static_dielectric_constant": 6.9, "mean_born_charges_e": {"Al": 2.69, "O": -1.81, "Si": 3.21, "Y": 3.5}}, "run_times": ["r²SCAN+rVV10 relaxation, perturbation theory with a field and Allen–Feldman sums in our DFT code (97 atoms): 439 s on 16 vCPUs (AMD EPYC)."]}